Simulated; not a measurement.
{"formula": "LaNi3PdGa", "space_group": "P2/m", "property": "orbital make-up of the electronic states", "method": {"name": "r²SCAN, with Löwdin's projections of the states", "program": "our DFT code", "known_error": "In our tests on 61 crystals, our DFT code and VASP agreed within 0.05 eV on a centre and 1 point on a share nine times in ten, but another choice of orbitals often changes a share by 10 to 60% of itself, and typically moves a centre by 0.1 eV, or by 0.3 for an early metal's d and 0.7 for a metal's p."}, "notes": ["Our DFT code projects the states on free atoms' orbitals, made orthogonal by Löwdin's method, and our own script averages over energy, so counts and shares are approximate.", "A shell's centre is the mean energy of the middle 80% of its filled states, over all its element's atoms, and its marks are the means around their 10% and 90% points. Its count includes its share of the bonds, so a formally empty shell has one too.", "Energies are from the Fermi level, and states are counted down to −12 eV, or −17 for La 5d, Ga 4s and Ga 4p. A shell may have gaps between its marks, so its centre is a mean and needn't be a level. Weight in a distant band can pull a mark far out, and the centre too.", "Densities of states are of both spins, and are converged to about 5%, except beside narrow peaks and in dips. Those at the Fermi level are averaged over about 0.1 eV, so beside a steep edge they take in its tail.", "The rest of the states lies in shells that aren't named, such as most elements' outer s, or in no orbital, as between the atoms. Most metals' empty p shells aren't projected on, so their neighbours' counts and shares take in part of that weight.", "The d shell of La is wide enough to take in part of the neighbours' states, so its weight in the filled states and at the Fermi level can be too high.", "The f shell of La is empty in the free atom, so its count is mixed in from other states, and its weight in the filled states and at the Fermi level depends much on the projection."], "values": {"filled_shells": {"La 5d": {"electrons_per_atom": 2.3, "centre_eV": -2.9, "lower_mark_eV": -6.0, "upper_mark_eV": -0.7}, "La 4f": {"electrons_per_atom": 0.2, "centre_eV": -2.0, "lower_mark_eV": -4.0, "upper_mark_eV": -0.6}, "Ni 3d": {"electrons_per_atom": 8.9, "centre_eV": -1.76, "lower_mark_eV": -3.3, "upper_mark_eV": -0.7}, "Pd 4d": {"electrons_per_atom": 9.3, "centre_eV": -3.48, "lower_mark_eV": -4.6, "upper_mark_eV": -1.7}, "Ga 4s": {"electrons_per_atom": 1.2, "centre_eV": -7.47, "lower_mark_eV": -8.7, "upper_mark_eV": -3.1}, "Ga 4p": {"electrons_per_atom": 2.5, "centre_eV": -3.48, "lower_mark_eV": -6.1, "upper_mark_eV": -1.0}}, "states_at_the_fermi_level_per_eV_per_atom": 0.39, "mean_states_per_eV_per_atom_in_ranges_from_the_fermi_level": {"−1.5 to 0 eV": 1.53, "−0.3 to 0 eV": 0.44, "0 to 0.3 eV": 0.49, "0 to 1.5 eV": 0.6}, "shares_at_the_fermi_level_percent": {"Ni 3d": 51, "La 5d": 15, "Ga 4p": 12, "Pd 4d": 5, "La 4f": 2, "Ga 4s": 2, "the rest": 13}, "states_at_the_fermi_level_per_eV_per_atom_of_its_element": {"La 5d": 0.34, "La 4f": 0.039, "Ni 3d": 0.4, "Pd 4d": 0.12, "Ga 4s": 0.036, "Ga 4p": 0.29}}, "structure": {"cell": {"a": 4.89, "b": 4.072, "c": 5.199, "beta": 116.21}, "sites": [["La", "1a", 0, 0, 0], ["Ni", "1f", 0, 0.5, 0.5], ["Ni", "2m", 0.3019, 0, 0.6217], ["Pd", "1e", 0.5, 0.5, 0], ["Ga", "1h", 0.5, 0.5, 0.5]], "relaxed_in": "r²SCAN", "starting_structure": "a calculated one, made by putting other elements into a structure from the Materials Project or the Crystallography Open Database and relaxing it with the learned potential PET-OMat"}, "ground_state": {"method": "r²SCAN", "program": "our DFT code", "energy_above_hull_meV_per_atom": 0, "magnetic_order": "none"}, "notes_on_the_results": {"notes": ["Within 1.5 eV of the Fermi level the density of states, per eV and atom and averaged over about 0.1 eV, is highest (2.55) at −0.85 eV. Within 1.5 eV of the Fermi level it is lowest (0.36) at −0.05 eV."]}, "run_times": {"this_property": ["Our DFT code, r²SCAN single point with density of states (6 atoms, 576 k-points, 3,360-point k-mesh for the density of states): 35 s on 16 vCPUs (AMD EPYC)."]}}